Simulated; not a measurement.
{"formula": "CsAgH2I4", "space_group": "I222", "property": "spin–orbit splittings at the band edges", "method": {"name": "r²SCAN with spin–orbit coupling", "program": "dft", "known_error": "In our tests on 11 semiconductors with no atom heavier than tellurium, r²SCAN's split-off energies were typically 5% under the measured ones (in Carrier and Wei, arXiv:cond-mat/0403409), while its gaps are usually too narrow, and its spin splittings have had only one test against measurement (Sakano et al., arXiv:1205.3005)."}, "notes": ["The bands, and so the gap, were made self-consistent with spin–orbit coupling, with no atom moved.", "Coordinates of k are in the reciprocal axes of the conventional cell.", "The remaining notes are on the crystal's structure and ground state.", "r²SCAN+rVV10 puts Cu's and Ag's filled d levels too high, so such a compound's gap is typically 1 to 2 eV too narrow, and can close.", "With spin–orbit coupling a gap in r²SCAN+rVV10 is usually too narrow, so it needn't be nearer the real one than the gap without."], "structure": {"cell": {"a": 6.619, "b": 8.953, "c": 9.563}, "sites": [["Cs", "2a", 0, 0, 0], ["Ag", "2c", 0, 0, 0.5], ["H", "4j", 0, 0.5, 0.1676], ["I", "8k", 0.2138, 0.3554, 0.8227]], "relaxed_in": "r²SCAN+rVV10", "starting_structure": "a calculated one from the Alexandria database"}, "values": {"r²SCAN_gap_without_the_coupling_eV": 3.54, "r²SCAN_gap_with_the_coupling_eV": 3.29, "valence_top_at": "near k = (0, 0, 0.17)", "conduction_bottom_at": "Γ", "valence_spin_splitting_meV": 74, "valence_spin_splitting_coefficient_α_eV_Å": 0.33, "conduction_spin_splitting_meV": 0, "conduction_spin_splitting_coefficient_α_eV_Å": 0.1}, "ground_state": {"method": "r²SCAN+rVV10", "program": "dft", "energy_above_hull_meV_per_atom": 46, "magnetic_order": "none"}, "notes_on_the_results": {"notes": ["Without the coupling, neither edge is a threefold level that lies clear of the other bands, so no split-off energy is given.", "Spins at the valence edge: the band's two branches lie 74 meV apart. The edge lies 0.109 Å⁻¹ from Γ, where time reversal makes them meet, and 12 meV higher than the band there. Near Γ they part by 2αk, with a linear coefficient α of 0.33 eV Å along [0 0 1], 0.06 along [0 1 0], and next to nothing at right angles to both. The spins keep mostly to one axis, along [0 0 1]. Their component along it makes up 100% of their squared length, with each direction of k weighted by its splitting squared. But the spin–orbit field that splits the branches keeps less to one axis than the spins do, since they follow it more fully along some axes than along others. The field's share, which is the largest α² over the sum of α² along α's three principal axes, is 97%, and counts as the overall share. Rashba's pattern makes up 0% of the spins' squared length, with the same weights.", "Spins at the conduction edge: the band's two branches lie within 1 meV of each other. Near Γ they part by 2αk, with a linear coefficient α of 0.10 eV Å across [0 1 0] and next to nothing along it. The spins turn the opposite way to k as k goes round the point, in Dresselhaus's pattern. Their component along any one axis makes up at most 55% of their squared length, with each direction of k weighted by its splitting squared. Rashba's pattern makes up 0% of the spins' squared length, with the same weights."]}, "run_times": {"this_property": ["r²SCAN single point, 2 runs (8 atoms): 12 s (32 k-points) and 26 s (144 k-points) on 4 vCPUs (Intel Xeon).", "r²SCAN single point with band energies, 2 runs (8 atoms, 32 k-points): 17 s (bands at 20 k-points) and 30 s (bands at 51 k-points) on 4 vCPUs (Intel Xeon).", "r²SCAN+SOC single point with band energies (8 atoms, 32 k-points, with a search for the band edges over many further k-points): 47 s on 16 vCPUs (Intel Xeon).", "Together these used 18 vCPU-minutes."]}}